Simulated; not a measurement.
{"formula": "Y2PdPt3Ga4", "space_group": "P-4m2", "property": "electric field gradients and quadrupole couplings", "method": {"name": "r²SCAN", "program": "our DFT code", "known_error": "In our tests on 74 crystals, 83 quadrupole couplings of various elements lay typically 10% from the measured ones, and within 25% four times in five, though small ones can be far off."}, "notes": ["The gradients are for atoms at rest. Vzz is the tensor's principal value of largest size. A coupling is the size of eQVzz/h, for the isotope's tabulated quadrupole moment Q (Stone, IAEA, INDC(NDS)-0833, 2021). A site's number counts its element's sites in the structure's order. The gradients are calculated with harder PAW data than usual, which can change the gradients at elements other than Pt by about a tenth.", "Spin–orbit coupling is left out, which can move the gradients at and beside Pt. In our tests it moved some heavy elements' by next to nothing, and Bi's in Bi₂Se₃ by over half."], "caution": "Some of these results are doubtful; see the notes after them.", "values": {"sites": {"Y": {"Vzz_1e21_V_per_m2": 5.34, "asymmetry": 0.03}, "Pd": {"Vzz_1e21_V_per_m2": 3.3, "asymmetry": 0.0, "isotope": "105Pd", "quadrupole_coupling_size_MHz": 52.6, "highest_NQR_line_MHz": 15.8}, "Ga1": {"Vzz_1e21_V_per_m2": -3.16, "asymmetry": 0.0, "isotope": "69Ga", "quadrupole_coupling_size_MHz": 13.1, "highest_NQR_line_MHz": 6.53}, "Ga2": {"Vzz_1e21_V_per_m2": -3.1, "asymmetry": 0.0, "isotope": "69Ga", "quadrupole_coupling_size_MHz": 12.8, "highest_NQR_line_MHz": 6.4}, "Ga3": {"Vzz_1e21_V_per_m2": -5.48, "asymmetry": 0.57, "isotope": "69Ga", "quadrupole_coupling_size_MHz": 22.6, "highest_NQR_line_MHz": 11.9}}}, "structure": {"cell": {"a": 4.137, "c": 10.693}, "sites": [["Y", "2g", 0, 0.5, 0.2582], ["Pd", "1a", 0, 0, 0], ["Pt", "1b", 0.5, 0.5, 0], ["Pt", "2g", 0, 0.5, 0.6389], ["Ga", "1c", 0.5, 0.5, 0.5], ["Ga", "1d", 0, 0, 0.5], ["Ga", "2g", 0, 0.5, 0.867]], "relaxed_in": "r²SCAN", "starting_structure": "a calculated one from the Alexandria database"}, "ground_state": {"method": "r²SCAN", "program": "our DFT code", "energy_above_hull_meV_per_atom": 12, "magnetic_order": "none"}, "notes_on_the_results": {"notes": ["At Pt2, a coarser mesh of k-points changes the gradient by 25%.", "By Löwdin's projections, Pt1's d orbitals hold 9.00 electrons, and dxy + dx²−y² − (dxz + dyz)/2 − dz² is −0.04, with z along the axis of Vzz; Pt2's d orbitals hold 9.00 electrons, and dxy + dx²−y² − (dxz + dyz)/2 − dz² is +0.01, with z along the axis of Vzz. These counts move charge from anions to cations, so they compare only between sites with like neighbours, and to about 0.03 electron. A positive imbalance makes Vzz more positive, but uneven p orbitals, which aren't counted, often outweigh it.", "The gradient at Pd, Pt1 and Pt2 is what is left of large parts that cancel. In our repeats of gradients over 0.3 × 10²¹ V/m² that passed our other checks, our DFT code's and VASP's sizes differed by over a quarter at 3 of 36 sites of Pd and 12 of 55 of Pt.", "At Y, Pd, Ga1, Ga2 and Ga3, a coarser mesh of k-points may change the gradient by up to a quarter, or by 0.04 × 10²¹ V/m² where it is small."]}, "run_times": {"this_property": ["Our DFT code, r²SCAN single point with electric field gradients (10 atoms, 2,250 k-points, 800 eV cutoff): 1.7 min on 16 vCPUs (AMD EPYC).", "Our DFT code, r²SCAN single point with electric field gradients (10 atoms, 968 k-points, 800 eV cutoff): 2.5 min on 4 vCPUs (AMD EPYC).", "Our DFT code, r²SCAN single point (10 atoms, 486 k-points): 41 s on 4 vCPUs (AMD EPYC).", "Together these used 40 vCPU-minutes."]}}